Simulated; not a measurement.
{"formula": "C14H10F2N2", "space_group": "P2_1/c", "property": "orbital make-up of the electronic states", "method": {"name": "r²SCAN+rVV10, with Löwdin's projections of the states", "program": "our DFT code", "known_error": "In our tests on 61 crystals, our DFT code and VASP agreed within 0.05 eV on a centre and 1 point on a share nine times in ten, but another choice of orbitals often changes a share by 10 to 60% of itself, and typically moves a centre by 0.1 eV, or by 0.3 for an early metal's d and 0.7 for a metal's p."}, "notes": ["Our DFT code projects the states on free atoms' orbitals, made orthogonal by Löwdin's method, and our own script averages over energy, so counts and shares are approximate.", "A shell's centre is the mean energy of the middle 80% of its filled states, over all its element's atoms, and its marks are the means around their 10% and 90% points. Its count includes its share of the bonds, so a formally empty shell has one too.", "Energies are from the valence-band top, and states are counted down to −12 eV. A shell may have gaps between its marks, so its centre is a mean and needn't be a level. Weight in a distant band can pull a mark far out, and the centre too.", "The shares of the highest filled and the lowest empty state are means over any states that are degenerate with them. Those within 0.3 eV can differ, since a flatter band nearby can outweigh that state.", "The rest of the states lies in shells that aren't named, such as most elements' outer s, or in no orbital, as between the atoms.", "The remaining notes are on the crystal's structure and ground state.", "In a crystal of molecules, the gap in r²SCAN+rVV10 was typically 35 to 45% narrower than by G₀W₀ in our tests."], "caution": "Some of these results are doubtful; see the notes after them.", "structure": {"cell": {"a": 3.684, "b": 13.521, "c": 10.727, "beta": 90.34}, "sites": [["C", "4e", 0.0641, 0.1695, 0.2648], ["C", "4e", 0.107, 0.2298, 0.7848], ["C", "4e", 0.1842, 0.1061, 0.3573], ["C", "4e", 0.2731, 0.1939, 0.8936], ["C", "4e", 0.3223, 0.0882, 0.9084], ["C", "4e", 0.3457, 0.1382, 0.4671], ["C", "4e", 0.3924, 0.2387, 0.4842], ["H", "4e", 0.0601, 0.64, 0.3193], ["H", "4e", 0.0127, 0.1777, 0.7148], ["H", "4e", 0.2139, 0.0399, 0.8356], ["H", "4e", 0.4342, 0.0851, 0.5364], ["H", "4e", 0.4782, 0.7335, 0.4321], ["N", "4e", 0.4913, 0.0511, 0.0028], ["F", "4e", 0.1408, 0.0074, 0.3406]], "relaxed_in": "r²SCAN+rVV10", "starting_structure": "a measured one from the Crystallography Open Database"}, "values": {"filled_shells": {"C 2p": {"electrons_per_atom": 2.7, "centre_eV": -5.29, "lower_mark_eV": -9.9, "upper_mark_eV": -1.5}, "H 1s": {"electrons_per_atom": 0.7, "centre_eV": -6.33, "lower_mark_eV": -10.2, "upper_mark_eV": -3.3}, "N 2p": {"electrons_per_atom": 3.3, "centre_eV": -3.8, "lower_mark_eV": -8.2, "upper_mark_eV": -0.5}, "F 2p": {"electrons_per_atom": 5.2, "centre_eV": -6.54, "lower_mark_eV": -9.5, "upper_mark_eV": -3.8}}, "shares_within_0.3_eV_of_the_valence_band_top_percent": {"C 2p": 70, "N 2p": 24, "F 2p": 4, "the rest": 1}, "shares_within_0.3_eV_of_the_conduction_band_bottom_percent": {"C 2p": 81, "N 2p": 14, "F 2p": 2, "the rest": 2}, "shares_of_the_highest_filled_state_percent": {"C 2p": 72, "N 2p": 23, "F 2p": 5, "the rest": 1}, "shares_of_the_lowest_empty_state_percent": {"C 2p": 84, "N 2p": 12, "F 2p": 2, "the rest": 2}}, "ground_state": {"method": "r²SCAN+rVV10", "program": "our DFT code", "energy_above_hull_meV_per_atom": 338, "magnetic_order": "none"}, "notes_on_the_results": {"notes": ["What a shell has below the lowest energy that is counted, as in the 2s bands of N, O and F, is left out, so its count can be short. That limit may run through a band here, so the marks and centres of H 1s may depend on it.", "The remaining notes are on the crystal's structure and ground state.", "Its volume ends 8% smaller than in the measured structure from which it began. The calculation leaves out thermal and zero-point expansion."]}, "run_times": {"this_property": ["Our DFT code, r²SCAN+rVV10 single point with density of states (56 atoms, 63 k-points, 360-point k-mesh for the density of states): 86 s on 16 vCPUs (AMD EPYC)."]}}